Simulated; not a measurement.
{"formula": "K4HgBi2", "space_group": "R-3m", "property": "electric field gradients and quadrupole couplings", "method": {"name": "r²SCAN+rVV10", "program": "dft", "known_error": "These runs use's own PAW data, which differ from the ground state's."}, "notes": ["Spin–orbit coupling is left out, which can move the gradients at and beside Hg and Bi. In our tests it moved some heavy elements' by next to nothing, and Bi's in Bi₂Se₃ by over half.", "We haven't compared a gradient at Hg with measurement, so the known error doesn't cover it.", "The remaining notes are on the crystal's structure and ground state.", "The ground state's two gaps alone don't show whether spin–orbit coupling has inverted the bands.", "Without spin–orbit coupling, the gap in r²SCAN+rVV10 of a compound of Pb, Bi or Po can be far wider than the real one, as it is in PbTe and Bi₂Te₃.", "With spin–orbit coupling a gap in r²SCAN+rVV10 is usually too narrow, unless the bands are inverted, so it needn't be nearer the real one than the gap without."], "structure": {"cell": {"a": 6.038, "c": 30.16}, "sites": [["K", "6c", 0, 0, 0.2081], ["K", "6c", 0, 0, 0.3833], ["Hg", "3a", 0, 0, 0], ["Bi", "6c", 0, 0, 0.0907]], "relaxed_in": "r²SCAN+rVV10", "starting_structure": "a calculated one from the Open Quantum Materials Database"}, "values": {"sites": {"K1": {"Vzz_1e21_V_per_m2": 0.94, "asymmetry": 0.0, "isotope": "39K", "quadrupole_coupling_size_MHz": 1.37, "highest_NQR_line_MHz": 0.684}, "K2": {"Vzz_1e21_V_per_m2": 2.33, "asymmetry": 0.0, "isotope": "39K", "quadrupole_coupling_size_MHz": 3.4, "highest_NQR_line_MHz": 1.7}, "Hg": {"Vzz_1e21_V_per_m2": -58.7, "asymmetry": 0.0, "isotope": "201Hg", "quadrupole_coupling_size_MHz": 550, "highest_NQR_line_MHz": 275}, "Bi": {"Vzz_1e21_V_per_m2": 58.4, "asymmetry": 0.0, "Vzz_axis": "along c (towards a neighbouring Hg)", "isotope": "209Bi", "quadrupole_coupling_size_MHz": 596, "highest_NQR_line_MHz": 99.3}}}, "ground_state": {"method": "r²SCAN+rVV10", "program": "dft", "energy_above_hull_meV_per_atom": 14, "magnetic_order": "none"}, "notes_on_the_results": {"notes": ["The gradients are for atoms at rest. Vzz is the tensor's principal value of largest size. A coupling is the size of eQVzz/h, for the isotope's tabulated quadrupole moment Q (Stone, IAEA, INDC(NDS)-0833, 2021, and for Bi arXiv:2503.19488). A site's number counts its element's sites in the structure's order.", "By Löwdin's projections in the DFT code, Bi's p orbital along the axis of Vzz holds 1.28 electrons, and the two across it 1.63 each on average. These counts move charge from anions to cations, so they compare only between sites with like neighbours, and to about 0.03 electron. In our tests such counts followed large changes of a gradient, but not always those of about 10%.", "The remaining notes are on the crystal's structure and ground state.", "The crystal lies 14 meV per atom above another structure of this formula, one built by analogy with a form of K₄ZnBi₂, in space group C222_1."]}, "run_times": {"this_property": ["r²SCAN+rVV10 single point with electric field gradients (7 atoms, 108 k-points): 20 s on 4 vCPUs (Intel Xeon).", "r²SCAN+rVV10 single point (7 atoms, 108 k-points): 21 s on 4 vCPUs (Intel Xeon).", "Together these used 2.7 vCPU-minutes."]}}